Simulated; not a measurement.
{"formula": "ZnIn2Te4", "space_group": "I-4", "property": "relaxed structure and ground state", "method": {"name": "RPBE", "program": "dft", "in_general": "The crystal is relaxed with density functional theory in a plane-wave PAW code, using RPBE, a GGA functional, with spin. DFT starts from a learned potential's guess (PET-MAD or PET-OMat) where that lies near the starting structure, and from the starting structure too where the guess goes far. A few collinear magnetic orders are tried wherever a moment survives, and the relaxation keeps the starting symmetry unless such an order lowers it. All this is at 0 K, for perfectly ordered crystals, without zero-point energy, spin–orbit coupling, a Hubbard U or long-range dispersion forces.", "caveats": ["Spin–orbit coupling, which is left out, may narrow this gap. In our tests on 257 tellurides, pooled over methods from PBE and r²SCAN to hybrids and G₀W₀, it took 0.2 eV off the gap in the median, and up to 0.6."]}, "values": {"volume_Å3_per_atom": 37.4, "density_g_per_cm3": 5.11, "formation_energy_eV_per_atom": -0.407, "band_gap_eV": 0.89, "least_direct_gap_eV": 0.89, "magnetic_order": "none"}, "structure": {"cell": {"a": 6.378, "c": 12.869}, "sites": [["Zn", "2a", 0, 0, 0], ["In", "2b", 0, 0, 0.5], ["In", "2c", 0, 0.5, 0.25], ["Te", "8g", 0.2217, 0.2586, 0.8707]], "relaxed_in": "RPBE", "starting_structure": "a calculated one from the Materials Project", "before_relaxation": {"space_group": "I-4", "cell": {"a": 6.209, "c": 12.495}, "sites": [["Zn", "2a", 0, 0, 0], ["In", "2b", 0, 0, 0.5], ["In", "2c", 0, 0.5, 0.25], ["Te", "8g", 0.2169, 0.2617, 0.8691]]}}, "notes_on_the_results": {"notes": ["Relaxed ZnIn₂Te₄: space group I-4, 7 atoms in the primitive cell, 37.40 Å³ per atom, 5.11 g/cm³", "Neighbours: Zn has 4 Te at 2.74 Å [ZnTe₄ tetrahedron, angles 105 to 112°]. In1 has 4 Te at 2.88 Å [InTe₄ tetrahedron]. In2 has 4 Te at 2.88 Å [InTe₄ tetrahedron, angles 107 to 115°]. Te has 1 Zn at 2.74 Å and 2 In at 2.88 Å.", "Formation energy: −0.407 eV per atom, from hcp Zn (space group P6_3/mmc), tetragonal In (space group I4/mmm) and trigonal Te (space group P3_121).", "Magnetism: no moments survive from a start with parallel spins.", "Band gap (RPBE): 0.89 eV, direct, at Γ. Spin–orbit coupling, which is left out, may narrow this gap. In our tests on 257 tellurides, pooled over methods from PBE and r²SCAN to hybrids and G₀W₀, it took 0.2 eV off the gap in the median, and up to 0.6."]}, "run_times": {"this_calculation": ["RPBE single point, 2 runs (7 atoms): 5 s (36 k-points, spin-polarised) and 6 s (128 k-points) on 4 vCPUs (AMD EPYC).", "RPBE relaxation, 3 runs (7 atoms): from 8 s (36 k-points, 6 steps) to 10 s (128 k-points, 3 steps) on 4 vCPUs (AMD EPYC), summing to 27 s.", "RPBE single point with band energies, 4 runs (7 atoms, 5×5×5 k-mesh): from 7 s (bands at 13 k-points) to 14 s (bands at 80 k-points) on 4 vCPUs (AMD EPYC), summing to 35 s.", "Together these used 4.9 vCPU-minutes."]}}